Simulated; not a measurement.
{"formula": "LiCaUF8", "space_group": "I-4", "property": "effective masses", "method": {"name": "r²SCAN+U without spin–orbit coupling or phonons, as the bare bands' conductivity masses, averaged over each edge's carriers at 300 K", "program": "The DFT code and BoltzTraP2 26.3.1"}, "notes": ["A carrier's mass is the harmonic mean over directions.", "The distance to the next band is the least at one k-point, among the states within 0.1 eV of the edge.", "A density-of-states mass is that of one band with both spins which would hold as many carriers.", "The moments are held in their order, which a real crystal may have lost at 300 K. Another order, even of nearly the same energy, can halve or double a heavy mass.", "Values are capped at 50 mₑ. A heavier mass is only rough, and the interpolation's noise can make it far too light.", "These masses can depend strongly on the U, and with the same U two codes differed by a quarter in one of our tests. Real carriers in such a crystal may hop as small polarons, which are left out.", "In reality an actinide's 5f bands are much changed by spin–orbit coupling and by correlation, which are left out, so the figures for any edge that is made of them are only a rough guide.", "Coordinates of k are in the reciprocal axes of the conventional cell.", "The remaining notes are on the crystal's structure and ground state.", "The ground state's moments on uranium are the spins alone, without the orbital moments that spin–orbit coupling brings. The real moments on uranium, and their order, may be quite different, or they may vanish.", "In our tests on UO₂, CeO₂ and CeF₃, the gap in r²SCAN+U was about 1 to 3 eV too narrow (against the measured gaps in Chen and Kaltsoyannis, J. Phys. Chem. C 126, 11426, 2022; Lukens et al., Chemical Science, 2023; and Itoh et al., Journal of Luminescence, 2009).", "With spin–orbit coupling a gap in r²SCAN+U is usually too narrow, so it needn't be nearer the real one than the gap without.", "r²SCAN+U can choose the wrong magnetic order, or give one to a crystal that really has none."], "caution": "Some of these results are doubtful; see the notes after them.", "values": {"electron_mass_mₑ": "over 50", "electron_masses_by_direction_mₑ": {"in the ab plane": "over 50", "along c": "over 50"}, "electron_density_of_states_mass_mₑ": 25, "effective_density_of_conduction_states_at_300_K_per_cm3": 3.2e+21, "conduction_bottom_at": "zone-boundary point k = (0.5, 0.5, 0.5)", "distance_to_the_next_conduction_band_of_its_spin_eV": 0.05, "distance_to_the_conduction_bottom_of_the_other_spin_eV": 0.67, "hole_mass_mₑ": "over 50", "hole_masses_by_direction_mₑ": {"in the ab plane": "over 50", "along c": "over 50"}, "hole_density_of_states_mass_mₑ": 25, "effective_density_of_valence_states_at_300_K_per_cm3": 3e+21, "valence_top_at": "zone-boundary point k = (0.5, 0.5, 0)", "distance_to_the_next_valence_band_of_its_spin_eV": 1.82, "distance_to_the_valence_top_of_the_other_spin_eV": 1.89}, "structure": {"cell": {"a": 5.246, "c": 10.842}, "sites": [["Li", "2a", 0, 0, 0], ["Ca", "2c", 0, 0.5, 0.25], ["U", "2b", 0, 0, 0.5], ["F", "8g", 0.1654, 0.2027, 0.6556], ["F", "8g", 0.1743, 0.722, 0.0738]], "relaxed_in": "r²SCAN+U (U = 1 eV on uranium)", "starting_structure": "a calculated one from the Materials Project"}, "ground_state": {"method": "r²SCAN+U", "program": "dft", "energy_above_hull_meV_per_atom": 56, "magnetic_order": "ferromagnetic", "kind_of_order_is_decided_in_this_method": false}, "notes_on_the_results": {"notes": ["The conduction band comes within 0.02 eV of its bottom at the zone-boundary point k = (0.5, 0.5, 0) too.", "Electrons, whose edge lies at the zone-boundary point k = (0.5, 0.5, 0.5): 110 mₑ in the ab plane and 1500 along c, with a harmonic mean of 160. Their band comes within 0.02 eV of that edge at the zone-boundary point k = (0.5, 0.5, 0), where the gap counts as direct. Their density-of-states mass, that of one band with both spins which would hold as many carriers as all their valleys do, is 25.4 mₑ. At the edge's own wavevector, the next band of its spin lies 0.09 eV higher. Among the states within 0.1 eV of the edge, that vertical distance falls to about 0.05 eV. The other spin's edge lies about 0.67 eV higher.", "Holes, whose edge lies at the zone-boundary point k = (0.5, 0.5, 0): 96 mₑ in the ab plane and 190 along c, with a harmonic mean of 120. Their density-of-states mass, that of one band with both spins which would hold as many carriers as all their valleys do, is 24.5 mₑ. At the edge's own wavevector, the next band of its spin lies 1.98 eV lower. Among the states within 0.1 eV of the edge, that vertical distance falls to about 1.82 eV. The other spin's edge lies about 1.89 eV lower.", "The gap of these bands, 1.77 eV, is well under HSE06's, 3.48, so their edges may be other states than the real ones, or have other shapes.", "The remaining notes are on the crystal's structure and ground state.", "The magnetic order is undecided, since the lowest states are too close to rank with confidence."], "on_the_method": {"known_error": "We have no test on magnets or on bands as narrow as its electrons' and holes', whose masses depend strongly on the functional and the U, and whose real carriers often hop as small polarons."}}, "run_times": {"this_property": ["r²SCAN+U single point with band energies, 4 runs (11 atoms, 256 k-points, spin-polarised): from 15 s (bands at 20 k-points) to 39 s (bands at 320 k-points) on 16 vCPUs (AMD EPYC), summing to 1.8 min.", "r²SCAN+U single point with band energies (11 atoms, 256 k-points, bands at 1 k-point, spin-polarised): 54 s on 4 vCPUs (AMD EPYC).", "BoltzTraP2, band interpolation and Boltzmann transport (11 atoms, 4 bands, 67 irreducible k-points): 4 s on 4 vCPUs (Intel Xeon).", "Together these used 33 vCPU-minutes."]}}